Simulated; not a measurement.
{"formula": "USn3", "space_group": "Pm-3m", "property": "Mössbauer parameters", "of": {"nucleus": "119Sn"}, "method": {"name": "r²SCAN", "program": "dft", "known_error": "In our tests its isomer shifts missed 27 measured ones by 0.12 mm/s on average, and its splittings were typically a quarter off, and too large for tin(II)."}, "notes": ["The parameters are for atoms at rest. Velocities are for the γ ray of 23.87 keV. The splitting has the sign of eQVzz, for the excited level's tabulated quadrupole moment Q of −132 mb (Stone, IAEA, INDC(NDS)-0833, 2021).", "The hyperfine field rests on the calculated magnetic order, leaves out its orbital and dipolar parts, and isn't given as a value. At Sb in Pd₂MnSb it was 15% too large (Phys. Rev. C 13, OSTI 7362589).", "The isomer shift is against CaSnO₃ or SnO₂, from the density at the nucleus by a straight line that is fitted to the measured shifts of 27 sites. How well it ranks similar crystals hasn't been tested.", "Spin–orbit coupling is left out, which can move the gradients at and beside U and Sn. In our tests it moved some heavy elements' by next to nothing, and Bi's in Bi₂Se₃ by over half.", "The gradients are those of the magnetic state, whose order, uneven filling of the orbitals or slight distortion can give a site a gradient or an asymmetry that the structure's symmetry forbids.", "A range runs over a site's atoms, which the magnetic state makes differ.", "The remaining notes are on the crystal's structure and ground state.", "A partly filled 5f shell has several states in r²SCAN, and a calculation can end in one that is up to 0.1 eV per atom above the lowest, with another gap and another ranking of the magnetic orders. In our tests, r²SCAN's volumes for metals with moments on uranium ran from 4% too small to 7% too large.", "DFT can miss strong correlation in the 5f bands of uranium, so the real states at the Fermi level may be quite different.", "r²SCAN can give a metal moments that are too large, or that the real one lacks, and can choose the wrong order."], "caution": "The crystal's structure or ground state is in some doubt; see the notes after the results.", "values": {"sites": {"Sn": {"isomer_shift_mm_per_s": 2.32, "quadrupole_splitting_mm_per_s": -1.56, "Vzz_1e21_V_per_m2": 18.8, "asymmetry": {"from": 0.0, "to": 0.02}, "Vzz_axis": "along ⟨100⟩", "contact_hyperfine_field_T": null}}}, "structure": {"cell": {"a": 4.672}, "sites": [["U", "1a", 0, 0, 0], ["Sn", "3c", 0, 0.5, 0.5]], "relaxed_in": "r²SCAN", "starting_structure": "a measured one from the Crystallography Open Database"}, "ground_state": {"method": "r²SCAN", "program": "dft", "energy_above_hull_meV_per_atom": 0, "magnetic_order": "antiferromagnetic"}, "notes_on_the_results": {"notes": ["At Sn the calculation gives a contact hyperfine field of size 0.0 to 52.1 T.", "By Löwdin's projections, Sn's valence shell holds 1.42 s and 2.48 p electrons, of which the p orbital along the axis of Vzz holds 0.71 electrons, and the two across it 0.88 each on average. These counts move charge from anions to cations, so they compare only between sites with like neighbours, and to about 0.03 electron. In our tests an imbalance of under 0.2 electron followed the gradient poorly. In a few test crystals an s electron was worth about +3.6 mm/s of shift, and a p electron −0.4.", "The remaining notes are on the crystal's structure and ground state.", "The ground state's moments on uranium are the spins alone, without the orbital moments that spin–orbit coupling brings. The real moments on uranium, and their order, may be quite different, and in many such metals they vanish.", "In its magnetic order, a distortion strains the crystal by up to 0.2%, which is averaged out in the structure that is given."]}, "run_times": {"this_property": ["r²SCAN single point with electric field gradients, 2 runs (8 atoms, spin-polarised): 19 s (968 k-points) and 43 s (1,960 k-points) on 16 vCPUs (AMD EPYC).", "r²SCAN single point (8 atoms, 432 k-points, spin-polarised): 51 s on 4 vCPUs (AMD EPYC).", "Together these used 20 vCPU-minutes."]}}